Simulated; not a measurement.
{"formula": "LiBa2GaS4", "space_group": "P2_1/m", "property": "Seebeck coefficient against doping and temperature", "of": {"carriers": "electrons"}, "method": {"name": "Boltzmann equation at a constant relaxation time, on HSE06's bands with spin–orbit coupling, as our own script fitted them to its levels and r²SCAN's", "program": "The DFT code and BoltzTraP2 26.3.1", "known_error": "In our only tests with gaps over 1 eV in r²SCAN, on three oxides and TiCoSb, whose gaps reach 2.2 eV, it fell short of all 14 measured coefficients, typically by a third."}, "notes": ["BoltzTraP2 interpolated the bands from 398 k-points that symmetry leaves distinct, and misses further points near the edges by about 1 meV.", "Each mass is that of one parabolic band with as many electrons and the same conductivity or Seebeck coefficient.", "The values without an axis are for grains of all orientations side by side. In so low a symmetry the axes are the conductivity's principal ones, which are found anew at each doping and temperature.", "While one sign of carrier conducts, the coefficient depends on how the relaxation time changes with energy, and not on its length. The second set of values has scattering in proportion to the density of states, which in doped crystals missed measurements by more, nearly always falling short, and sometimes had the wrong sign.", "The highest power factor is sought among the dopings of 10¹⁷ to 10²¹ per cm³ that give the coefficient the carriers' own sign, and leave the Fermi level within 0.5 eV of the gap.", "Doping only moves the Fermi level in the static crystal's bands, which is crude at 10²¹ per cm³. Phonon drag and polarons are left out, and whether the crystal can be so doped or so heated isn't calculated.", "The remaining notes are on the crystal's structure and ground state.", "The gap in r²SCAN+rVV10 is typically 20 to 30% too narrow, by our tests."], "caution": "Some of these results are doubtful; see the notes after them.", "structure": {"cell": {"a": 7.211, "b": 6.952, "c": 8.226, "beta": 106.59}, "sites": [["Li", "2e", 0.2213, 0.25, 0.3055], ["Ba", "2e", 0.745, 0.25, 0.4367], ["Ba", "2e", 0.7599, 0.25, 0.9398], ["Ga", "2e", 0.2234, 0.25, 0.8042], ["S", "2e", 0.3957, 0.25, 0.0847], ["S", "2e", 0.4018, 0.25, 0.6132], ["S", "4f", 0.0116, 0.0011, 0.7471]], "relaxed_in": "r²SCAN+rVV10", "starting_structure": "a calculated one from the Open Quantum Materials Database"}, "values": {"net_doping_per_cm3": [1e+18, 1e+19, 1e+20, 1e+21], "seebeck_coefficient_microvolt_per_K": {"300 K": [-403, -212, -68, null], "600 K": [-493, -298, -124, null], "900 K": [-548, -351, -168, null]}, "seebeck_coefficient_with_scattering_by_density_of_states_microvolt_per_K": {"300 K": [-354, -170, -44, null], "600 K": [-444, -250, -86, null], "900 K": [-495, -299, -120, null]}, "seebeck_coefficient_by_axis_microvolt_per_K": {"best conducting": {"300 K": [-404, -213, -70, null], "600 K": [-496, -300, -128, null], "900 K": [-553, -356, -174, null]}, "second": {"300 K": [-403, -212, -68, null], "600 K": [-493, -297, -124, null], "900 K": [-547, -350, -168, null]}, "third": {"300 K": [-402, -210, -65, null], "600 K": [-488, -292, -117, null], "900 K": [-537, -340, -153, null]}}, "conductivity_over_relaxation_time_1e18_per_ohm_m_s": {"300 K": [0.059, 0.59, 5.7, null], "600 K": [0.058, 0.58, 5.6, null], "900 K": [0.056, 0.56, 5.5, null]}, "conductivity_over_relaxation_time_by_axis_1e18_per_ohm_m_s": {"best conducting": {"300 K": [0.082, 0.82, 8.0, null], "600 K": [0.081, 0.81, 8.0, null], "900 K": [0.08, 0.8, 7.9, null]}, "second": {"300 K": [0.059, 0.59, 5.6, null], "600 K": [0.057, 0.57, 5.5, null], "900 K": [0.056, 0.56, 5.4, null]}, "third": {"300 K": [0.037, 0.37, 3.4, null], "600 K": [0.035, 0.35, 3.3, null], "900 K": [0.033, 0.33, 3.1, null]}}, "fermi_level_above_the_conduction_band_bottom_eV": {"300 K": [-0.06, 0.01, 0.15, null], "600 K": [-0.17, -0.04, 0.14, null], "900 K": [-0.3, -0.12, 0.11, null]}, "conductivity_mass_in_electron_masses": {"300 K": [0.48, 0.48, 0.49, null], "600 K": [0.49, 0.49, 0.5, null], "900 K": [0.5, 0.5, 0.51, null]}, "seebeck_mass_in_electron_masses": {"300 K": [0.49, 0.49, 0.5, null], "600 K": [0.5, 0.5, 0.51, null], "900 K": [0.51, 0.51, 0.52, null]}, "highest_power_factor_over_relaxation_time_1e10_W_per_m_K2_s": {"300 K": 3.1, "600 K": 8.7, "900 K": 16}, "doping_at_that_power_factor_per_cm3": {"300 K": 3e+19, "600 K": 9e+19, "900 K": 2e+20}, "seebeck_coefficient_at_that_power_factor_microvolt_per_K": {"300 K": -129, "600 K": -132, "900 K": -125}, "gap_of_these_bands_eV": 3.05}, "ground_state": {"method": "r²SCAN+rVV10", "program": "dft", "energy_above_hull_meV_per_atom": 0, "magnetic_order": "none"}, "notes_on_the_results": {"notes": ["The bands are r²SCAN's, corrected by a fit to HSE06's own levels at 36 k-points. Near the edges the fit misses a point that is left out of it by about 1 meV, on average.", "The bands have a gap of 3.05 eV, against a gap of 2.52 eV in r²SCAN with spin–orbit coupling.", "Within 0.3 eV of their bottom, the conduction bands have minima at the zone-boundary point k = (0.5, 0, 0) (one valley). Here k is in the reciprocal axes of the conventional cell. Valleys with a barrier of under 15 meV between them count as one.", "A null Seebeck coefficient at one doping is where the Fermi level would lie over 0.5 eV beyond the gap, which wasn't calculated."]}, "run_times": {"this_property": ["r²SCAN single point (16 atoms, 24 k-points): 7 s on 4 vCPUs (AMD EPYC).", "r²SCAN single point (16 atoms, 96 k-points): 9 s on 16 vCPUs (AMD EPYC).", "r²SCAN single point with band energies (16 atoms, 24 k-points, bands at 85 k-points): 13 s on 16 vCPUs (AMD EPYC).", "r²SCAN single point with band energies, 2 runs (16 atoms, 24 k-points): 13 s (bands at 10 k-points) and 14 s (bands at 23 k-points) on 4 vCPUs (AMD EPYC).", "r²SCAN+SOC single point with band energies, 7 runs (16 atoms, 24 k-points): from 10 s (bands at 6 k-points) to 49 s (bands at 85 k-points) on 16 vCPUs, summing to 4.4 min.", "Gaussian-process model of a hybrid's correction to the bands, 3 runs: 3 to 5 s each on 4 vCPUs (AMD EPYC), summing to 11 s.", "HSE06+SOC single point with band energies, 2 runs (16 atoms, 12 k-points, light settings): 1.7 min (bands at 12 k-points) and 2.1 min (bands at 18 k-points) on 16 vCPUs (AMD EPYC).", "BoltzTraP2, band interpolation and Boltzmann transport (16 atoms, 13 bands, 398 irreducible k-points): 7 s on 4 vCPUs (AMD EPYC).", "BoltzTraP2, band interpolation and search for valleys (16 atoms, 13 bands, 398 irreducible k-points): 4 s on 4 vCPUs (AMD EPYC).", "Together these used 2.3 vCPU-hours."]}}